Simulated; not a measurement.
{"material": "amorphous Si₅₃Zr₂₁La₁₄P₁₂ oxide", "family": "silicate glasses and oxynitrides", "design": {"base": "Si", "second": "Zr", "second_percent": 21, "third": "P", "third_percent": 12, "fourth": "La", "fourth_percent": 14, "nitrogen": 0}, "nominal_atomic_percent": {"La": 4.68, "O": 66.56, "P": 4.01, "Si": 17.73, "Zr": 7.02}, "method": "One cell of this glass, which learned potentials quenched from the melt and DFT then relaxed. One cell's values scatter about the glass's. Springs kept the hot anions from pairing. So fast a quench leaves more disorder than a real glass has, and the composition may really crystallise or unmix. VASP then calculated the cells in r²SCAN+rVV10 at one k-point, without spin. A learned potential proposes how the ions follow a strain or a field, and directions in which it slides are pinned. That can leave one cell's modulus a fifth too high. The moduli are Voigt's averages, an upper bound. Neighbours are counted within 1.32 times the cation's usual distance to its three nearest anions, and their means are over the cations. The mean bond length averages each kind of bond's median. The formation energy is from the elements' crystals and molecules, with no correction. The electrons' responses are plain r²SCAN's. The spectrum is of independent electrons on a finer mesh, with the empty bands raised by HSE06's shift. Tauc's line is fitted where α is 30,000 to 200,000 per cm, and no gap is given where it ends well below the cells' lowest transitions. The index is at 633 nm, from ε∞ in a finite field, with that spectrum's dispersion.", "check_against_measurements": {"summary": "Against measurements on dense films and bulk glasses of oxides and oxynitrides, this method's mean error, and its root-mean-square error in a change, were: density 1% low and 5% (45 cases); Young's modulus 18% low and 21% (29 cases); index 1% high and 3% (34 cases); dielectric constant κ 3% low and 37% (76 cases); Tauc gap 13% low and 23% (31 cases, and 1 with no value). Over amorphous materials of all sorts, they were 1% high and 2% for 50 bond lengths, and 1% high and 13% for 53 coordination numbers. No formation energy or thermal conductivity was compared.", "properties": {"density": {"bar": "met", "least_change_taken_as_resolved": "12%"}, "Young's modulus": {"bar": "missed, with an error in a change of 21% (23% among films), against a bar of 11% and 64% for predicting no change", "least_change_taken_as_resolved": "26%"}, "refractive index": {"bar": "missed, with an error in a change of 4.1% among films, against a bar of 3.5% and 19% for predicting no change", "least_change_taken_as_resolved": "7%"}, "dielectric constant κ": {"bar": "missed, with an error in a change of 37% (45% among films), against a bar of 15% and 90% for predicting no change", "least_change_taken_as_resolved": "57%"}, "Tauc gap": {"bar": "missed, with an error in a change of 23%, against a bar of 9% and 39% for predicting no change", "least_change_taken_as_resolved": "26%"}, "mean bond length": {"bar": "missed, with an error in a change of 2.7% among films, against a bar of 2% and 22% for predicting no change", "least_change_taken_as_resolved": "4%"}, "mean coordination number": {"bar": "missed, with an error in a change of 13% (15% among films), against a bar of 10% and 69% for predicting no change", "least_change_taken_as_resolved": "17%"}}}, "atoms_in_the_cell": {"La": 6, "O": 69, "P": 4, "Si": 18, "Zr": 7}, "density_g_per_cm3": 3.553, "youngs_modulus_gpa": 65.883, "mean_coordination": 5.057, "mean_bond_length_angstrom": 1.966, "formation_energy_ev_per_atom": -3.186, "bulk_modulus_gpa": 45.577, "shear_modulus_gpa": 26.163, "failures": [], "structure_from_the_learned_potential": {"cubic_cell_side_angstrom": 11.492, "positions_angstrom": {"La": [[4.376, 1.994, 2.095], [3.42, 6.338, 5.122], [9.016, 1.713, 8.57], [3.977, 7.937, 10.176], [2.019, 9.627, 6.444], [7.303, 4.704, 3.39]], "O": [[1.272, 8.7, 11.378], [4.784, 0.825, 9.407], [10.55, 6.569, 4.696], [7.377, 9.25, 9.919], [2.22, 1.814, 9.775], [7.258, 0.513, 9.699], [7.862, 6.098, 7.344], [10.738, 8.812, 5.932], [7.971, 3.655, 8.001], [4.784, 2.153, 6.524], [2.334, 3.428, 2.297], [4.966, 5.576, 9.679], [8.165, 9.064, 7.075], [8.745, 2.279, 11.185], [0.481, 9.021, 8.265], [9.83, 4.607, 10.766], [6.379, 3.257, 1.56], [3.336, 5.752, 2.489], [1.01, 4.827, 4.239], [9.848, 6.971, 0.219], [1.477, 7.536, 5.395], [4.086, 4.0, 0.598], [11.398, 6.599, 7.236], [11.158, 2.337, 3.788], [9.467, 10.862, 9.366], [5.569, 6.373, 3.475], [5.199, 6.49, 0.722], [11.194, 2.385, 10.464], [8.608, 9.862, 2.675], [7.502, 4.321, 5.649], [8.435, 0.023, 6.9], [8.207, 10.871, 0.311], [0.512, 6.702, 9.77], [5.744, 7.904, 8.243], [11.444, 11.207, 6.458], [5.44, 3.133, 4.181], [9.791, 8.025, 8.742], [1.911, 1.022, 2.709], [3.738, 3.772, 8.484], [3.745, 10.891, 2.329], [3.66, 6.108, 7.596], [1.833, 5.441, 0.336], [6.033, 9.55, 2.495], [0.058, 1.12, 8.478], [7.821, 5.233, 0.948], [6.164, 2.973, 10.204], [3.904, 8.195, 2.38], [5.871, 0.969, 0.396], [2.332, 0.455, 7.309], [10.731, 3.19, 1.343], [3.457, 1.741, 4.441], [4.213, 8.461, 5.988], [6.838, 0.453, 2.875], [2.112, 10.434, 4.211], [0.747, 11.39, 10.889], [1.393, 10.282, 1.823], [0.957, 2.3, 6.151], [5.864, 10.311, 7.068], [4.535, 9.474, 0.185], [3.367, 3.948, 5.388], [3.656, 9.356, 8.34], [0.241, 6.517, 2.302], [8.567, 2.725, 2.903], [9.623, 0.659, 1.86], [7.194, 10.214, 4.847], [5.752, 4.753, 7.369], [10.0, 4.677, 3.254], [10.596, 9.82, 0.81], [7.723, 6.189, 10.157]], "P": [[2.226, 11.053, 2.865], [4.354, 2.762, 5.194], [4.497, 5.073, 8.304], [7.353, 4.697, 7.091]], "Si": [[0.801, 0.969, 6.994], [0.757, 1.263, 9.985], [2.789, 4.668, 1.365], [11.275, 5.666, 3.57], [11.356, 7.518, 8.585], [5.969, 1.368, 10.336], [11.392, 7.353, 5.794], [7.173, 10.408, 3.257], [8.827, 5.817, 11.299], [4.597, 9.543, 1.773], [10.106, 3.136, 11.375], [4.632, 6.732, 2.216], [0.647, 10.098, 0.381], [10.139, 3.086, 2.845], [9.372, 10.632, 1.472], [8.085, 10.631, 10.195], [7.369, 10.357, 6.442], [4.911, 8.994, 7.353]], "Zr": [[5.991, 4.605, 11.451], [7.741, 1.542, 1.429], [10.097, 9.897, 7.486], [1.528, 2.844, 4.21], [3.582, 1.769, 8.261], [7.743, 7.649, 8.706], [0.37, 6.877, 0.309]]}}, "structure_relaxed_by_dft": {"cubic_cell_side_angstrom": 11.443, "positions_angstrom": {"La": [[4.361, 1.956, 2.021], [3.378, 6.336, 5.132], [9.014, 1.689, 8.385], [3.654, 7.834, 10.179], [1.979, 9.675, 6.389], [7.256, 4.666, 3.373]], "O": [[1.202, 8.546, 11.231], [4.913, 0.748, 9.236], [10.54, 6.764, 4.371], [7.447, 9.221, 9.902], [2.436, 1.698, 9.88], [7.352, 0.541, 9.671], [7.798, 6.069, 7.318], [10.707, 8.931, 5.774], [7.92, 3.628, 7.94], [4.777, 2.139, 6.448], [2.242, 3.441, 2.222], [4.847, 5.556, 9.715], [8.046, 8.98, 7.011], [8.889, 2.327, 11.057], [0.452, 8.92, 8.125], [10.034, 4.719, 10.891], [6.43, 3.233, 1.496], [3.292, 5.732, 2.486], [0.959, 4.816, 4.233], [9.712, 7.125, 0.054], [1.475, 7.608, 5.287], [4.122, 3.978, 0.628], [11.224, 6.595, 6.97], [11.115, 2.187, 3.863], [9.526, 10.82, 9.295], [5.496, 6.301, 3.575], [5.251, 6.438, 0.811], [0.103, 2.485, 10.86], [8.63, 9.863, 2.72], [7.29, 4.32, 5.636], [8.311, 11.431, 6.845], [8.289, 10.871, 0.326], [0.48, 6.56, 9.532], [5.678, 7.868, 8.267], [11.212, 11.369, 6.69], [5.397, 3.036, 4.073], [9.705, 7.948, 8.609], [1.958, 0.991, 2.512], [3.656, 3.747, 8.468], [3.829, 10.819, 2.399], [3.576, 6.096, 7.627], [1.989, 5.53, 0.207], [6.093, 9.45, 2.357], [0.147, 1.453, 8.621], [7.871, 5.219, 0.994], [6.149, 2.964, 10.125], [3.917, 8.151, 2.457], [5.878, 0.947, 0.345], [2.27, 0.491, 7.34], [10.501, 3.276, 1.553], [3.381, 1.719, 4.406], [4.133, 8.438, 6.011], [6.81, 0.436, 2.769], [2.015, 10.474, 4.148], [0.794, 11.286, 10.816], [1.597, 10.113, 1.707], [0.983, 2.384, 6.167], [5.759, 10.264, 7.075], [4.388, 9.364, 0.182], [3.387, 3.942, 5.313], [3.541, 9.299, 8.354], [0.031, 6.072, 2.03], [8.421, 2.583, 3.07], [9.649, 0.721, 1.89], [7.034, 10.16, 4.797], [5.683, 4.747, 7.448], [9.85, 4.512, 3.596], [10.638, 9.796, 0.909], [7.657, 6.011, 10.108]], "P": [[2.271, 10.991, 2.78], [4.327, 2.726, 5.12], [4.405, 5.054, 8.333], [7.252, 4.683, 7.081]], "Si": [[0.768, 1.121, 7.102], [0.914, 1.326, 10.109], [2.793, 4.67, 1.318], [11.135, 5.541, 3.499], [11.253, 7.422, 8.381], [6.006, 1.354, 10.238], [11.32, 7.45, 5.577], [7.141, 10.356, 3.203], [8.811, 5.824, 11.266], [4.598, 9.46, 1.758], [10.218, 3.173, 11.44], [4.62, 6.681, 2.275], [0.701, 9.986, 0.346], [9.99, 2.943, 3.04], [9.417, 10.63, 1.53], [8.163, 10.606, 10.165], [7.237, 10.278, 6.394], [4.819, 8.946, 7.396]], "Zr": [[6.018, 4.614, 11.387], [7.756, 1.567, 1.378], [9.973, 9.831, 7.413], [1.512, 2.842, 4.16], [3.626, 1.74, 8.233], [7.65, 7.592, 8.711], [0.265, 6.685, 0.118]]}}, "run_times": ["melt and quench on the learned potential PET-MAD-S 1.6 (with VASP's single points, to correct its pressure), 6 runs (96 to 104 atoms): 6,721 to 7,790 s each on 4 vCPUs (AMD EPYC).", "r²SCAN+rVV10 relaxation in VASP, 6 runs (96 to 104 atoms): 490 to 1,505 s each on 16 vCPUs (AMD EPYC).", "r²SCAN response to a field in VASP, 4 runs (96 to 104 atoms): 2,109 to 3,065 s each on 16 vCPUs (AMD EPYC).", "r²SCAN+rVV10 force constants in VASP, 4 runs (96 to 104 atoms): 562 to 1,322 s each on 16 vCPUs (AMD EPYC).", "r²SCAN+rVV10 elastic constants in VASP, 6 runs (96 to 104 atoms): 1,352 to 2,151 s each on 16 vCPUs (AMD EPYC).", "HSE06 levels in VASP, 4 runs (96 to 104 atoms): 199 to 339 s each on 16 vCPUs (AMD EPYC, Intel Xeon).", "r²SCAN optical spectrum in VASP, 4 runs (96 to 104 atoms): 522 to 1,302 s each on 16 vCPUs (AMD EPYC, Intel Xeon).", "r²SCAN response to a field in VASP (again, by damped steps, as the Born charges had missed their sum rule) (99 atoms): 3,858 s on 16 vCPUs (AMD EPYC)."]}